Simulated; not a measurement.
{"formula": "Mn(H2SO4)2(HSO4)2", "space_group": "P2_1/c", "property": "refractive index and optical absorption", "method": {"name": "r²SCAN+U+rVV10 by independent particles, moved to HSE06's gap, without excitons, local fields, phonons or spin–orbit coupling", "program": "dft", "known_error": "We have no test on magnets, and in our tests on 54 other crystals with direct gaps over 1.2 eV, it missed the refractive index measured below the gap by 3% on average."}, "notes": ["In a magnet one shift for all transitions is crude, and those within an ion's own shell, which colour many such crystals, are missing. Local fields would lower the index and the absorption most for light polarised perpendicular to its chains.", "The onsets share the error of HSE06's gap. We have no test on such salts of divalent manganese, and in our tests on ten ionic halides without moments, to which it gave 4 to 6 eV, HSE06 was 1.1 to 2.6 eV narrower than the measured band gap.", "The remaining notes are on the crystal's structure and ground state.", "In our tests on oxides of divalent Mn or Ni, the gap in r²SCAN with a U was mostly too narrow, by up to 1.8 eV.", "r²SCAN+U+rVV10 can choose the wrong magnetic order, or give one to a crystal that really has none."], "caution": "The crystal's structure or ground state is in some doubt; see the notes after the results.", "structure": {"cell": {"a": 5.104, "b": 15.274, "c": 7.752, "beta": 104.93}, "sites": [["Mn", "2a", 0, 0, 0], ["H", "4e", 0.1539, 0.2267, 0.7915], ["H", "4e", 0.2745, 0.5254, 0.0875], ["H", "4e", 0.4566, 0.7404, 0.8662], ["S", "4e", 0.1407, 0.6698, 0.2498], ["S", "4e", 0.4173, 0.0858, 0.7497], ["O", "4e", 0.0258, 0.1137, 0.1726], ["O", "4e", 0.0328, 0.2429, 0.3584], ["O", "4e", 0.2855, 0.6302, 0.1335], ["O", "4e", 0.2678, 0.0397, 0.5734], ["O", "4e", 0.3005, 0.0576, 0.8925], ["O", "4e", 0.2947, 0.5661, 0.7144], ["O", "4e", 0.3378, 0.7151, 0.4079], ["O", "4e", 0.36, 0.179, 0.7071]], "relaxed_in": "r²SCAN+U+rVV10 (U = 1.7 eV on Mn)", "starting_structure": "a calculated one from the Materials Project"}, "values": {"refractive_index_at_long_wavelengths": 1.57, "electronic_permittivity": 2.47, "refractive_index_at_589_nm": 1.58, "refractive_index_at_589_nm_by_polarisation": {"at 47° from c": 1.55, "along b": 1.59, "at 32° from a": 1.61}, "birefringence_at_long_wavelengths": 0.061, "birefringence_at_589_nm": 0.063, "abbe_number": 83, "onset_of_direct_absorption_at_1_per_μm_eV": 8.15, "onset_above_band_gap_eV": 1.66, "onset_of_direct_absorption_at_10_per_μm_eV": 8.38, "direct_absorption_at_589_nm_per_μm": 0, "efficiency_of_an_ideal_solar_cell_0.5_μm_thick_by_direct_absorption_percent": 0.0}, "ground_state": {"method": "r²SCAN+U+rVV10", "program": "dft", "energy_above_hull_meV_per_atom": 0, "magnetic_order": "ferromagnetic", "kind_of_order_is_decided_in_this_method": false}, "notes_on_the_results": {"notes": ["Every transition is moved up by 1.25 eV, which makes the least direct gap 6.75 eV, as in HSE06. The band gap in HSE06 is 6.49 eV, and without phonons nothing is absorbed between the two.", "The transition across r²SCAN+U+rVV10's least direct gap, at Γ, is forbidden or nearly so: its Kane energy 2|p|²/m is under 0.01 eV. The first transition at that point whose mean Kane energy is 1 eV or more lies 2.23 eV higher.", "Direct absorption that is under 1 per μm, but can still matter in a thick piece, begins at the least direct gap of 6.75 eV.", "Some polarisation reaches 1 per μm at 8.11 eV, and at 8.29 eV all of them do, a spread of 0.18 eV. The first polarisation lies at 29° from c and the last nearly perpendicular to the ab plane, 54° apart.", "Up to 14 eV, the mean ε₂, smoothed, has peaks of 0.46 at 8.5 eV and 3.8 at 11.7 eV.", "The remaining notes are on the crystal's structure and ground state.", "The magnetic order is undecided, since the lowest states are too close to rank with confidence.", "The gap depends on the order: in r²SCAN+U+rVV10 and on the same k-points, another state, with opposed spins and no net moment, has a gap that is 0.24 eV wider."]}, "run_times": {"this_property": ["HSE06 single point with band energies (54 atoms, 10 k-points, bands at 8 k-points, spin-polarised): 2.1 min on 16 vCPUs (AMD EPYC).", "r²SCAN+U+rVV10 single point with independent-particle optics, 2 runs (54 atoms, 72 k-points, spin-polarised): 2.4 min (1 k-point for the optics, 101 empty bands) and 30 min (147 empty bands) on 16 vCPUs (AMD EPYC).", "Together these used 9.1 vCPU-hours."]}}